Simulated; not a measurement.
{"formula": "Ca2Au2Sn", "space_group": "P4/mbm", "property": "Mössbauer parameters", "of": {"nucleus": "119Sn"}, "method": {"name": "r²SCAN", "program": "dft", "known_error": "In our tests its isomer shifts missed 27 measured ones by 0.12 mm/s on average, and its splittings were typically a quarter off, and too large for tin(II)."}, "notes": ["The parameters are for atoms at rest. Velocities are for the γ ray of 23.87 keV. The splitting has the sign of eQVzz, for the excited level's tabulated quadrupole moment Q of −132 mb (Stone, IAEA, INDC(NDS)-0833, 2021).", "The isomer shift is against CaSnO₃ or SnO₂, from the density at the nucleus by a straight line that is fitted to the measured shifts of 27 sites. How well it ranks similar crystals hasn't been tested.", "Spin–orbit coupling is left out, which can move the gradients at and beside Au and Sn. In our tests it moved some heavy elements' by next to nothing, and Bi's in Bi₂Se₃ by over half."], "structure": {"cell": {"a": 7.864, "c": 3.913}, "sites": [["Ca", "4g", 0.1743, 0.6743, 0], ["Au", "4h", 0.3741, 0.8741, 0.5], ["Sn", "2b", 0, 0, 0.5]], "relaxed_in": "r²SCAN", "starting_structure": "a calculated one from the Alexandria database"}, "values": {"sites": {"Sn": {"isomer_shift_mm_per_s": 2.16, "quadrupole_splitting_mm_per_s": -0.44, "Vzz_1e21_V_per_m2": 5.33, "asymmetry": 0, "Vzz_axis": "along c"}}}, "ground_state": {"method": "r²SCAN", "program": "dft", "energy_above_hull_meV_per_atom": 46, "magnetic_order": "none"}, "notes_on_the_results": {"notes": ["At Sn, a coarser mesh of k-points changes the quadrupole splitting by 0.03 mm/s.", "By Löwdin's projections, Sn's valence shell holds 1.58 s and 3.10 p electrons, of which the p orbital along the axis of Vzz holds 0.95 electrons, and the two across it 1.07 each on average. These counts move charge from anions to cations, so they compare only between sites with like neighbours, and to about 0.03 electron. In our tests an imbalance of under 0.2 electron followed the gradient poorly. In a few test crystals an s electron was worth about +3.6 mm/s of shift, and a p electron −0.4."]}, "run_times": {"this_property": ["r²SCAN single point with electric field gradients, 2 runs (10 atoms): 6 s (784 k-points) and 9 s (1,664 k-points) on 16 vCPUs (AMD EPYC).", "r²SCAN single point (10 atoms, 400 k-points): 48 s on 4 vCPUs (Intel Xeon).", "Together these used 7.2 vCPU-minutes."]}}